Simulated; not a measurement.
{"formula": "CuNb2O6", "space_group": "C2/m", "property": "relaxed structure and formation energy", "method": {"name": "r²SCAN", "program": "dft", "known_error": "On oxides and halides in our tests, it missed measured formation enthalpies by 0.07 eV per atom and volumes by 1% on average. Its competing phases and elements may have used any of our builds. Put on one zero, their energies agreed within 0.13 meV per atom in nine of ten, but about one magnetic run in fifty ended in another state."}, "notes": ["A learned potential took the relaxation's first steps, and DFT finished it. No distortion of lower symmetry was looked for, except any that an order of spins or orbitals brings, so the crystal may be unstable against one.", "The hull is built from a list of measured and predicted phases of these elements, in the same method. Most of those were relaxed by a learned potential and then loosely by DFT, which in a few left the potential's cell as it was.", "In our tests the cohesive energies of 22 transition metals missed by 0.4 eV per atom on average, and a compound carries its elements' errors in proportion.", "A label such as O1 counts that element's sites, in the structure's order.", "The formation energy is relative to fcc Cu, bcc Nb and O₂ molecules.", "Its gap is called direct or indirect in the zone of the magnetic cell, which is twice as large as the crystal's primitive cell and folds its bands.", "r²SCAN can choose the wrong magnetic order, or give one to a crystal that really has none."], "caution": "Some of these results are doubtful; see the notes after them.", "values": {"formation_energy_eV_per_atom": -2.366, "energy_above_hull_meV_per_atom": 53, "cohesive_energy_eV_per_atom": 6.12, "band_gap_eV": 1.15, "gap_is_direct": false, "least_direct_gap_eV": 1.25, "density_g_per_cm3": 5.27, "volume_Å3_per_atom": 12.08, "magnetic_order": "antiferromagnetic", "kind_of_order_is_decided_in_this_method": true, "net_moment_μB_per_formula_unit": 0.0, "dimensions_of_bonding": 3, "is_polar": false, "nearest_neighbours_Å": {"Nb–O": 1.79, "Cu–O": 1.88}, "neighbours": {"Cu": "6 O (2 at 1.88 and 4 at 2.35 Å, the nearest two 180° apart) [CuO₆ octahedron, uneven bonds, angles 73 to 107°]", "Nb": "6 O at 1.79 to 2.38 Å [NbO₆ octahedron, uneven bonds, angles 74 to 110°]", "O1": "2 Nb at 1.87 and 2.38 Å and 1 Cu at 1.88 Å", "O2": "3 Nb (2 at 1.98 and 1 at 2.18 Å)", "O3": "1 Nb at 1.79 Å and 2 Cu at 2.35 Å"}, "shortest_distances_of_other_pairs_Å": {"Nb–Nb": 3.33, "Cu–Nb": 3.37, "Cu–Cu": 3.78}, "lowest_mixture_of_other_formulas": [{"formula": "Nb2O5", "space_group": "C2/c", "share_of_atoms": 0.778, "formation_energy_eV_per_atom": -2.889, "structure_is_from": "the Materials Project"}, {"formula": "CuO", "space_group": "C2/c", "share_of_atoms": 0.222, "formation_energy_eV_per_atom": -0.771, "structure_is_from": "the Materials Project"}], "energy_above_that_mixture_meV_per_atom": 53}, "measured": ["Measured on CuNb2O6 (phase not stated): band gap 1.9 eV.", "Measured on CuNb2O6 (phase not stated): band gap 1.9 eV (powder, p-type, solution combustion synthesis, calcined at 600 C).", "Measured on CuNb2O6 (phase not stated): density 5.6 g/cm³.", "Measured on Nb2CuO6 (Pbcn): volume 11.26 Å³/atom (diffraction)."], "structure": {"cell": {"a": 9.784, "b": 3.781, "c": 6.401, "beta": 113.32}, "sites": [["Cu", "2a", 0, 0, 0], ["Nb", "4i", 0.1846, 0, 0.6535], ["O", "4i", 0.0129, 0, 0.7147], ["O", "4i", 0.3044, 0, 0.4291], ["O", "4i", 0.3456, 0, 0.9144]], "relaxed_in": "r²SCAN", "before_relaxation": {"source": "a calculated one from the Open Quantum Materials Database", "space_group": "C2/m", "cell": {"a": 9.749, "b": 3.782, "c": 6.394, "beta": 113.24}, "sites": [["Cu", "2a", 0, 0, 0], ["Nb", "4i", 0.1849, 0, 0.6577], ["O", "4i", 0.0085, 0, 0.7127], ["O", "4i", 0.3055, 0, 0.4303], ["O", "4i", 0.3471, 0, 0.9259]]}}, "notes_on_the_results": {"notes": ["Through its 6 O, Cu shares edges with 2 Cu, and corners with 8 Nb. Through its 6 O, Nb shares edges with 3 Nb, and corners with 4 Cu and 2 Nb (Nb–O–Nb 146°).", "Another structure of this formula, a measured one (COD 1006090) in space group P2_1/c, lies 50 meV per atom below the crystal. That structure has a formation energy of −2.416 eV per atom and 11.4 Å³ per atom, and is listed with 36 atoms in its primitive cell. On its own mesh of k-points, that structure's gap is 1.3 eV in r²SCAN (a full calculation may find another magnetic order, and a gap that differs by about 1 eV).", "Without a U, the gap in r²SCAN of a compound with moments on an open d shell can be several times too narrow."]}, "run_times": {"relaxation_and_ground_state": ["The learned potential PET-MAD, first guess at the structure, which DFT may not use (9 atoms): 10 s on 4 vCPUs (AMD EPYC).", "r²SCAN single point, 9 runs: from 6 s (9 atoms, 100 k-points, light settings) to 18 s (18 atoms, 50 k-points, spin-polarised, light settings) on 4 vCPUs (AMD EPYC), summing to 99 s.", "r²SCAN single point, 5 runs (spin-polarised): from 7 s (18 atoms, 50 k-points, light settings) to 13 s (18 atoms, 200 k-points) on 16 vCPUs (AMD EPYC), summing to 47 s.", "r²SCAN relaxation (9 atoms, 100 k-points, spin-polarised, 6 steps): 9 s on 16 vCPUs (AMD EPYC).", "r²SCAN single point with band energies, 2 runs (18 atoms, 200 k-points, spin-polarised): 15 s (bands at 27 k-points) and 18 s (bands at 102 k-points) on 16 vCPUs (AMD EPYC).", "Together these used 31 vCPU-minutes."]}}